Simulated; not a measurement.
{"formula": "MgCu2Al", "space_group": "Fm-3m", "property": "plasma frequency and Fermi velocity", "method": {"name": "r²SCAN", "program": "The DFT code and BoltzTraP2 26.3.1", "known_error": "In our tests on 28 metals, its plasma frequencies missed the measured ones by 13% in the median and were mostly too high, most of all in the magnets Fe and FeSn, at 1.7 and 2.6 times the measured."}, "notes": ["BoltzTraP2 interpolated the bands from 120 irreducible k-points. The sums over the Fermi surface are at 300 K, without spin–orbit coupling. The plasma frequency is Drude's, unscreened. All electrons are taken to have one mean free path λ, which isn't calculated. Correlations that make electrons heavier are left out."], "structure": {"cell": {"a": 6.043}, "sites": [["Mg", "4a", 0, 0, 0], ["Cu", "8c", 0.25, 0.25, 0.25], ["Al", "4b", 0.5, 0.5, 0.5]], "relaxed_in": "r²SCAN", "starting_structure": "a calculated one from the Alexandria database"}, "values": {"plasma_frequency_eV": 7.79, "rms_fermi_velocity_1e5_m_per_s": 12.1, "resistivity_times_mean_free_path_1e-16_ohm_m2": 10.1}, "ground_state": {"method": "r²SCAN", "program": "dft", "energy_above_hull_meV_per_atom": 53, "magnetic_order": "none"}, "notes_on_the_results": {"notes": ["On their own k-mesh, these sums have 0.22 states per eV and atom at the Fermi level."]}, "run_times": {"this_property": ["r²SCAN single point with band energies, 3 runs (4 atoms, 9×9×9 k-mesh): from 6 s (bands at 56 k-points) to 10 s (bands at 320 k-points) on 4 vCPUs (AMD EPYC), summing to 22 s.", "BoltzTraP2, band interpolation and Boltzmann transport, 2 runs (4 atoms, 4 bands): 10 s (120 irreducible k-points) and 11 s (56 irreducible k-points) on 4 vCPUs (AMD EPYC).", "Together these used 2.9 vCPU-minutes."]}}